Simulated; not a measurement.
{"material": "amorphous Al₅₇Si₂₃Mg₂₀ oxide", "family": "silicate glasses and oxynitrides", "design": {"base": "Al", "second": "Si", "second_percent": 23, "third": "Mg", "third_percent": 20, "fourth": null, "fourth_percent": 0, "nitrogen": 0}, "nominal_atomic_percent": {"Al": 22.66, "Mg": 7.95, "O": 60.24, "Si": 9.15}, "method": "The learned potential PET-MAD-S 1.6 cooled 6 melts of about 98 atoms (starting temperature 3600 to 4500 K) at 80 to 98 K/ps, with its pressure corrected to DFT's, to 45% of their starting temperature, and then to 300 K in a few ps. r²SCAN+rVV10 then relaxed each glass's atoms and volume at 0 K. Springs kept the hot anions from pairing. So fast a quench leaves more disorder than a real glass has, and the composition may really crystallise or unmix. VASP then calculated the cells in r²SCAN+rVV10 at one k-point, without spin. A cell counts as relaxed if no force is over 0.15 eV/Å. A learned potential proposes how the ions follow a strain or a field, and directions in which it slides are pinned. That can leave one cell's modulus a fifth too high. The moduli are Voigt's averages, an upper bound. Neighbours are counted within 1.32 times the cation's usual distance to its three nearest anions, and their means are over the cations. The mean bond length averages each kind of bond's median. The formation energy is from the elements' crystals and molecules, whose runs had their own cutoff and k-meshes, with no correction. The electrons' responses are plain r²SCAN's. The spectrum is of independent electrons on a finer mesh, with the empty bands raised by HSE06's shift. Tauc's line is fitted where α is 30,000 to 200,000 per cm, and no gap is given where it ends well below the cells' lowest transitions. The index is at 633 nm, from ε∞ in a finite field, with that spectrum's dispersion.", "check_against_measurements": {"summary": "Against measurements on dense films and bulk glasses of oxides and oxynitrides, this method's mean error, and its root-mean-square error in a change, were: density 1% low and 5% (45 cases); Young's modulus 18% low and 21% (29 cases); index 1% high and 3% (34 cases); dielectric constant κ 3% low and 37% (76 cases); Tauc gap 13% low and 23% (31 cases, and 1 with no value). Over amorphous materials of all sorts, they were 1% high and 2% for 50 bond lengths, and 1% high and 13% for 53 coordination numbers. No formation energy or thermal conductivity was compared.", "properties": {"density": {"bar": "met", "least_change_taken_as_resolved": "12%"}, "Young's modulus": {"bar": "missed, with an error in a change of 21% (23% among films), against a bar of 11% and 64% for predicting no change", "least_change_taken_as_resolved": "26%"}, "refractive index": {"bar": "missed, with an error in a change of 4.1% among films, against a bar of 3.5% and 19% for predicting no change", "least_change_taken_as_resolved": "7%"}, "dielectric constant κ": {"bar": "missed, with an error in a change of 37% (45% among films), against a bar of 15% and 90% for predicting no change", "least_change_taken_as_resolved": "57%"}, "Tauc gap": {"bar": "missed, with an error in a change of 23%, against a bar of 9% and 39% for predicting no change", "least_change_taken_as_resolved": "26%"}, "mean bond length": {"bar": "missed, with an error in a change of 2.7% among films, against a bar of 2% and 22% for predicting no change", "least_change_taken_as_resolved": "4%"}, "mean coordination number": {"bar": "missed, with an error in a change of 13% (15% among films), against a bar of 10% and 69% for predicting no change", "least_change_taken_as_resolved": "17%"}}}, "density_g_per_cm3": {"mean": 2.898, "standard_error": 0.042, "cells": 6}, "youngs_modulus_gpa": {"mean": 120.129, "standard_error": 6.821, "cells": 6}, "refractive_index": {"mean": 1.61, "standard_error": 0.006, "cells": 4}, "static_dielectric_constant": {"mean": 7.076, "standard_error": 0.203, "cells": 4}, "tauc_gap_ev": {"mean": 5.653, "standard_error": 0.067, "cells": 4}, "mean_coordination": {"mean": 4.494, "standard_error": 0.027, "cells": 6}, "mean_bond_length_angstrom": {"mean": 1.819, "standard_error": 0.005, "cells": 6}, "formation_energy_ev_per_atom": {"mean": -3.107, "standard_error": 0.007, "cells": 6}, "reuss_lower_bound_on_youngs_modulus_gpa": 106.977, "neighbours": {"Al": {"O": {"number": 4.448, "median_distance_angstrom": 1.793}}, "Mg": {"O": {"number": 5.106, "median_distance_angstrom": 2.056}}, "O": {"Al": {"number": 1.674, "median_distance_angstrom": 1.793}, "Mg": {"number": 0.674, "median_distance_angstrom": 2.056}, "Si": {"number": 0.618, "median_distance_angstrom": 1.631}}, "Si": {"O": {"number": 4.074, "median_distance_angstrom": 1.631}}}, "spectrum": {"note": "Near and below the gap it includes the defect states that so fast a quench leaves.", "photon_energy_ev": [4.7, 5.2, 5.7, 6.2, 6.7, 7.2, 7.7, 8.2, 8.7], "epsilon_2": [0.0, 0.001, 0.023, 0.069, 0.155, 0.327, 0.503, 0.69, 0.872]}, "notes_on_the_results": {"remarks": ["HSE06's highest filled and lowest empty levels at Γ, which may be a defect's, lie 5.44, 5.26, 5.28, 5.85 eV apart in the cells. It puts the six levels on each side of the gap 1.15 eV further apart, on average, than r²SCAN does.", "Tauc's line is fitted to the cells' mean r²SCAN spectrum of independent electrons, raised by that much, where α is 30,000 to 200,000 cm⁻¹. α first reaches 10,000 cm⁻¹ at 6.10 eV and 100,000 cm⁻¹ at 7.65 eV.", "The cells' own indices are 1.595, 1.621, 1.605, 1.620, and those cells' mean density is 2.843 g/cm³."]}, "run_times": ["melt and quench on the learned potential PET-MAD-S 1.6 (with VASP's single points, to correct its pressure), 5 runs (98 to 103 atoms): 4,522 to 5,054 s each on 4 vCPUs (AMD EPYC).", "r²SCAN+rVV10 relaxation in VASP, 6 runs (96 to 103 atoms): 173 to 1,434 s each on 16 vCPUs (AMD EPYC, Intel Xeon).", "r²SCAN response to a field in VASP, 4 runs (98 to 103 atoms): 533 to 1,099 s each on 16 vCPUs (AMD EPYC, Intel Xeon).", "r²SCAN+rVV10 force constants in VASP, 4 runs (98 to 103 atoms): 422 to 681 s each on 16 vCPUs (AMD EPYC).", "r²SCAN+rVV10 elastic constants in VASP, 6 runs (96 to 103 atoms): 522 to 905 s each on 16 vCPUs (AMD EPYC, Intel Xeon).", "HSE06 levels in VASP, 4 runs (98 to 103 atoms): 65 to 115 s each on 16 vCPUs (AMD EPYC).", "r²SCAN optical spectrum in VASP, 4 runs (98 to 103 atoms): 345 to 755 s each on 16 vCPUs (AMD EPYC, Intel Xeon).", "melt and quench on the learned potential PET-MAD-S 1.6 (96 atoms): 3,343 s on 4 vCPUs (Intel Xeon)."]}